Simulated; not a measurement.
{"formula": "Bi2Cu2ZrO4Se2", "space_group": "I4/mmm", "property": "band gap under pressure", "method": {"name": "r²SCAN, from cells of slightly less and more volume with the shape and atoms relaxed, at 0 K", "program": "dft", "known_error": "In our tests of r²SCAN on nine mostly stiff crystals without moments, the gap's dE/d ln V was on average 1.0 eV from the measured one and its dE/dP 7 meV per GPa, though a soft crystal's error per GPa can be many times that."}, "notes": ["The remaining notes are on the crystal's structure and ground state.", "r²SCAN binds monovalent Cu in oxides too weakly against divalent Cu and the metal, by about 0.1 eV for each Cu atom in our test against measurement. So it makes Cu₂O unstable against CuO and Cu, though the real one is stable.", "The ground state's two gaps alone don't show whether spin–orbit coupling has inverted the bands.", "r²SCAN puts Cu's and Ag's filled d levels too high, so such a compound's gap is typically 0.8 to 1.5 eV too narrow, and can close.", "With spin–orbit coupling a gap in r²SCAN is usually too narrow, unless the bands are inverted, so it needn't be nearer the real one than the gap without."], "caution": "Some of these results are doubtful; see the notes after them.", "structure": {"cell": {"a": 3.771, "c": 23.832}, "sites": [["Bi", "4e", 0, 0, 0.3927], ["Cu", "4d", 0, 0.5, 0.25], ["Zr", "2a", 0, 0, 0], ["O", "8g", 0, 0.5, 0.0522], ["Se", "4e", 0, 0, 0.1815]], "relaxed_in": "r²SCAN", "starting_structure": "a calculated one from the Alexandria database"}, "values": {"gap_slope_with_pressure_meV_per_GPa": 22.9, "gap_slope_with_log_volume_eV": -2.56, "least_direct_gap_slope_with_log_volume_eV": -5.9, "hydrostatic_bulk_modulus_GPa": 112}, "ground_state": {"method": "r²SCAN", "program": "dft", "energy_above_hull_meV_per_atom": 52, "band_gap_eV": 0.6, "band_gap_with_spin_orbit_eV": 0.34, "magnetic_order": "none"}, "notes_on_the_results": {"notes": ["With 2% less and more volume (steps of 0.02 in ln V), and the shape and atoms relaxed, the pressure changes by +2.34 and −2.12 GPa, which is a bulk modulus of 112 GPa. Each 1% of volume changes a by 0.25% and c by 0.51%.", "The r²SCAN gap changes by +50 meV when squeezed and by −53 meV when stretched, so dE/d ln V is −2.56 eV and dE/dP is 22.9 meV per GPa.", "The least direct gap changes by +117 meV when squeezed and by −119 meV when stretched, so its dE/d ln V is −5.90 eV and its dE/dP is 52.9 meV per GPa.", "Spin–orbit coupling may invert the bands, and these values, which leave it out, could then be far off."]}, "run_times": {"this_property": ["r²SCAN relaxation in a fixed cell, 5 runs (11 atoms, 256 k-points): from 10 s to 17 s (both of those: 4 steps) on 16 vCPUs, summing to 63 s.", "r²SCAN single point with band energies, 3 runs (11 atoms, 128 k-points, bands at 31 k-points): 17 to 18 s each on 4 vCPUs (Intel Xeon), summing to 52 s.", "Together these used 20 vCPU-minutes."]}}